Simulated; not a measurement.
{"formula": "K3Mg2ZnF9", "space_group": "P-3m1", "property": "relaxed structure and formation energy", "method": {"name": "r²SCAN", "program": "dft", "known_error": "On oxides and halides in our tests, it missed measured formation enthalpies by 0.07 eV per atom and volumes by 1% on average. Its competing phases and elements may have used any of our builds. Put on one zero, their energies agreed within 0.13 meV per atom in nine of ten, but about one magnetic run in fifty ended in another state."}, "notes": ["A learned potential took the relaxation's first steps, and DFT finished it. No distortion of lower symmetry was looked for, except any that an order of spins or orbitals brings, so the crystal may be unstable against one.", "The hull is built from a list of measured and predicted phases of these elements, in the same method. Most of those were relaxed by a learned potential and then loosely by DFT, which in a few left the potential's cell as it was.", "A label such as K1 counts that element's sites, in the structure's order.", "The formation energy is relative to bcc K, hcp Mg, hcp Zn and F₂ molecules.", "Our list of phases has no other structure of this formula, so none was compared.", "The gap of a halide in r²SCAN is typically 25 to 35% too narrow, by our tests."], "structure": {"cell": {"a": 5.66, "c": 6.934}, "sites": [["K", "1a", 0, 0, 0], ["K", "2d", "1/3", "2/3", 0.336], ["Mg", "2d", "1/3", "2/3", 0.8371], ["Zn", "1b", 0, 0, 0.5], ["F", "3e", 0.5, 0, 0], ["F", "6i", 0.1686, 0.8314, 0.6697]], "relaxed_in": "r²SCAN", "before_relaxation": {"source": "a calculated one from the Alexandria database", "space_group": "P-3m1", "cell": {"a": 5.761, "c": 7.064}, "sites": [["K", "1a", 0, 0, 0], ["K", "2d", "1/3", "2/3", 0.3362], ["Mg", "2d", "1/3", "2/3", 0.8378], ["Zn", "1b", 0, 0, 0.5], ["F", "3e", 0.5, 0, 0], ["F", "6i", 0.1689, 0.8311, 0.6701]]}}, "values": {"formation_energy_eV_per_atom": -3.329, "energy_above_hull_meV_per_atom": 1, "cohesive_energy_eV_per_atom": 4.35, "band_gap_eV": 6.85, "gap_is_direct": false, "least_direct_gap_eV": 6.89, "density_g_per_cm3": 3.47, "volume_Å3_per_atom": 12.82, "magnetic_order": "none", "dimensions_of_bonding": 3, "is_polar": false, "nearest_neighbours_Å": {"Mg–F": 1.99, "Zn–F": 2.03, "K–F": 2.82}, "neighbours": {"K1": "12 F (6 at 2.82 and 6 at 2.83 Å) [KF₁₂ cuboctahedron]", "K2": "12 F (3 at 2.82, 6 at 2.83 and 3 at 2.85 Å) [KF₁₂ cuboctahedron]", "Mg": "6 F at 1.99 Å [MgF₆ octahedron]", "Zn": "6 F at 2.03 Å [ZnF₆ octahedron]", "F1": "2 Mg at 1.99 Å (180° apart) and 4 K (2 at 2.83 and 2 at 2.85 Å)", "F2": "1 Mg at 1.99 Å, 1 Zn at 2.03 Å and 4 K (2 at 2.82 and 2 at 2.83 Å)"}, "shortest_distances_of_other_pairs_Å": {"K–Mg": 3.46, "K–Zn": 3.46, "Mg–Mg": 3.97, "K–K": 3.98}, "lowest_mixture_of_other_formulas": [{"formula": "KMgF3", "space_group": "Pm-3m", "share_of_atoms": 0.667, "formation_energy_eV_per_atom": -3.577, "structure_is_from": "the Materials Project"}, {"formula": "KZnF3", "space_group": "Pm-3m", "share_of_atoms": 0.333, "formation_energy_eV_per_atom": -2.836, "structure_is_from": "the Materials Project"}], "energy_above_that_mixture_meV_per_atom": 1}, "notes_on_the_results": {"notes": ["Through its 6 F, Mg shares corners with 3 Mg (Mg–F–Mg 180°) and 3 Zn. Through its 6 F, Zn shares corners with 6 Mg. That count leaves out K.", "No moments survive from a start with parallel spins.", "The band gap is indirect, from A to Γ. The least direct gap lies at Γ."]}, "run_times": {"relaxation_and_ground_state": ["The learned potential PET-MAD, first guess at the structure, which DFT may not use (15 atoms): 14 s on 4 vCPUs (AMD EPYC).", "r²SCAN single point, 2 runs (15 atoms): 10 s (243 k-points) and 13 s (4×4×4 k-mesh, spin-polarised) on 4 vCPUs (Intel Xeon).", "r²SCAN relaxation (15 atoms, 4×4×4 k-mesh, 5 steps): 11 s on 4 vCPUs (Intel Xeon).", "r²SCAN single point with band energies, 2 runs (15 atoms, 4×4×4 k-mesh): 8 s (bands at 6 k-points) and 26 s (bands at 39 k-points) on 4 vCPUs (Intel Xeon).", "Together these used 5.5 vCPU-minutes."]}}